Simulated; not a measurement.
{"formula": "PuRhAsH", "space_group": "P4/nmm", "property": "orbital make-up of the electronic states", "method": {"name": "r²SCAN, with Löwdin's projections of the states", "program": "our DFT code", "known_error": "In our tests on 61 crystals, our DFT code and VASP agreed within 0.05 eV on a centre and 1 point on a share nine times in ten, but another choice of orbitals often changes a share by 10 to 60% of itself, and typically moves a centre by 0.1 eV, or by 0.3 for an early metal's d and 0.7 for a metal's p."}, "notes": ["Our DFT code projects the states on free atoms' orbitals, made orthogonal by Löwdin's method, and our own script averages over energy, so counts and shares are approximate.", "A shell's centre is the mean energy of the middle 80% of its filled states, over all its element's atoms, and its marks are the means around their 10% and 90% points. Its count includes its share of the bonds, so a formally empty shell has one too.", "Energies are from the Fermi level, and states are counted down to −12 eV, or −17 for Pu 6d, As 4s and As 4p. A shell may have gaps between its marks, so its centre is a mean and needn't be a level. Weight in a distant band can pull a mark far out, and the centre too.", "In reality the 5f states of Pu are much changed by spin–orbit coupling and by correlation, which are left out, so their figures are only a rough guide.", "Densities of states are of both spins, and are converged to about 5%, except beside narrow peaks and in dips. Those at the Fermi level are averaged over about 0.1 eV, so beside a steep edge they take in its tail.", "The rest of the states lies in shells that aren't named, such as most elements' outer s, or in no orbital, as between the atoms. Most metals' empty p shells aren't projected on, so their neighbours' counts and shares take in part of that weight.", "The d shell of Pu is wide enough to take in part of the neighbours' states, so its weight in the filled states and at the Fermi level can be too high.", "The remaining notes are on the crystal's structure and ground state.", "A partly filled 5f shell has several states in r²SCAN, and a calculation can end in one that is up to 0.1 eV per atom above the lowest, with another gap and another ranking of the magnetic orders. In our tests, r²SCAN's volumes for metals with moments on plutonium ran from 6% too small to 10% too large.", "The ground state's moments on plutonium are the spins alone, without the orbital moments that spin–orbit coupling brings. The real moments on plutonium, and their order, may be quite different, and in many such metals they vanish.", "DFT can miss strong correlation in the 5f bands of plutonium, so the real states at the Fermi level may be quite different.", "r²SCAN can give a metal moments that are too large, or that the real one lacks, and can choose the wrong order."], "structure": {"origin_choice": 2, "cell": {"a": 4.018, "c": 7.506}, "sites": [["Pu", "2c", 0.25, 0.25, 0.3441], ["Rh", "2a", 0.75, 0.25, 0], ["As", "2c", 0.25, 0.25, 0.8042], ["H", "2b", 0.75, 0.25, 0.5]], "relaxed_in": "r²SCAN", "starting_structure": "a calculated one from the Alexandria database"}, "values": {"filled_shells": {"Pu 6d": {"electrons_per_atom": 2.3, "centre_eV": null, "lower_mark_eV": null, "upper_mark_eV": -0.6}, "Pu 5f": {"electrons_per_atom": 5.4, "centre_eV": -0.97, "lower_mark_eV": -2.0, "upper_mark_eV": -0.2}, "Rh 4d": {"electrons_per_atom": 8.2, "centre_eV": -3.14, "lower_mark_eV": -5.3, "upper_mark_eV": -1.2}, "As 4s": {"electrons_per_atom": 1.4, "centre_eV": -12.06, "lower_mark_eV": -12.5, "upper_mark_eV": -8.2}, "As 4p": {"electrons_per_atom": 3.3, "centre_eV": -4.27, "lower_mark_eV": -6.2, "upper_mark_eV": -1.4}, "H 1s": {"electrons_per_atom": 1.0, "centre_eV": -4.73, "lower_mark_eV": -6.4, "upper_mark_eV": -3.2}}, "states_at_the_fermi_level_per_eV_per_atom": 0.53, "mean_states_per_eV_per_atom_in_ranges_from_the_fermi_level": {"−1.5 to 0 eV": 1.14, "−0.3 to 0 eV": 0.79, "0 to 0.3 eV": 0.63, "0 to 1.5 eV": 0.66}, "shares_at_the_fermi_level_percent": {"Pu 5f": 65, "Pu 6d": 14, "Rh 4d": 11, "As 4p": 7, "H 1s": 1, "As 4s": 1, "the rest": 2}, "states_at_the_fermi_level_per_eV_per_atom_of_its_element": {"Pu 6d": 0.3, "Pu 5f": 1.38, "Rh 4d": 0.24, "As 4s": 0.012, "As 4p": 0.14, "H 1s": 0.013}}, "ground_state": {"method": "r²SCAN", "program": "our DFT code", "energy_above_hull_meV_per_atom": 0, "magnetic_order": "antiferromagnetic"}, "notes_on_the_results": {"notes": ["Part of Pu 6d lies far down, among the s bands, which pull its lower mark down to −9.4 eV, and can pull its centre too, which comes out at −3.96 eV, so neither is given as a value.", "Within 1.5 eV of the Fermi level the density of states, per eV and atom and averaged over about 0.1 eV, is highest (1.50) at −1.10 eV. It stays above half of that from −1.58 to −0.08 eV, which reaches beyond those 1.5 eV. Within 1.5 eV of the Fermi level it is lowest (0.058) at the upper end of that range."]}, "run_times": {"this_property": ["Our DFT code, r²SCAN single point with density of states (16 atoms, 7×7×7 k-mesh, 13×13×13 k-mesh for the density of states, spin-polarised): 3.1 min on 16 vCPUs (Intel Xeon)."]}}